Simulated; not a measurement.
{"formula": "Nb6VRu5", "space_group": "Cmmm", "property": "Mössbauer parameters", "of": {"nucleus": "99Ru"}, "method": {"name": "r²SCAN", "program": "dft", "known_error": "In our tests its isomer shifts missed 11 measured ones by 0.06 mm/s on average, of a range of 1.9."}, "notes": ["The parameters are for atoms at rest. Velocities are for the γ ray of 89.4 keV. The coupling is eQVzz, for the excited level's tabulated quadrupole moment Q of +231 mb (Stone, IAEA, INDC(NDS)-0833, 2021). A site's number counts its element's sites in the structure's order.", "The isomer shift is against Ru metal, from the density at the nucleus by a straight line that is fitted to the measured shifts of 11 sites. Four of those are complex ions, which we calculated in salts of our own choice. We haven't compared this nucleus's calculated couplings with measured ones."], "values": {"sites": {"Ru1": {"isomer_shift_mm_per_s": 0.1, "quadrupole_coupling_mm_per_s": -0.58, "Vzz_1e21_V_per_m2": -7.42, "asymmetry": 0.11, "Vzz_axis": "along c"}, "Ru2": {"isomer_shift_mm_per_s": 0.11, "quadrupole_coupling_mm_per_s": 0.29, "Vzz_1e21_V_per_m2": 3.71, "asymmetry": 0.19, "Vzz_axis": "along c"}, "Ru3": {"isomer_shift_mm_per_s": -0.04, "quadrupole_coupling_mm_per_s": 0.09, "Vzz_1e21_V_per_m2": 1.14, "asymmetry": 0.31, "Vzz_axis": "along c"}}, "mean_isomer_shift_mm_per_s": 0.05}, "structure": {"cell": {"a": 4.443, "b": 13.381, "c": 6.327}, "sites": [["Nb", "4k", 0, 0, 0.2447], ["Nb", "8n", 0, 0.3377, 0.246], ["V", "2b", 0.5, 0, 0], ["Ru", "2c", 0.5, 0, 0.5], ["Ru", "4i", 0, 0.1694, 0], ["Ru", "4j", 0, 0.1698, 0.5]], "relaxed_in": "r²SCAN", "starting_structure": "a calculated one from the Alexandria database"}, "ground_state": {"method": "r²SCAN", "program": "dft", "energy_above_hull_meV_per_atom": 34, "magnetic_order": "none"}, "notes_on_the_results": {"notes": ["By Löwdin's projections, Ru1's d orbitals hold 7.28 electrons, and dxy + dx²−y² − (dxz + dyz)/2 − dz² is −0.01, with z along the axis of Vzz; Ru2's d orbitals hold 7.27 electrons, and dxy + dx²−y² − (dxz + dyz)/2 − dz² is −0.01, with z along the axis of Vzz; Ru3's d orbitals hold 7.34 electrons, and dxy + dx²−y² − (dxz + dyz)/2 − dz² is +0.02, with z along the axis of Vzz. These counts move charge from anions to cations, so they compare only between sites with like neighbours, and to about 0.03 electron. A positive imbalance makes Vzz more positive, but uneven p orbitals, which aren't counted, often outweigh it."]}, "run_times": {"this_property": ["r²SCAN single point with electric field gradients, 2 runs (12 atoms): 11 s (480 k-points) and 14 s (1,050 k-points) on 16 vCPUs.", "r²SCAN single point (12 atoms, 480 k-points): 20 s on 16 vCPUs (Intel Xeon).", "Together these used 12 vCPU-minutes."]}}